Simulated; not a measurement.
{"formula": "Pr2SiO4(CN2)", "space_group": "P-1", "property": "Bader charges", "method": {"name": "r²SCAN, with Bader's analysis of the density", "program": "our DFT code", "known_error": "In our tests on ten compounds of lanthanides with 4f in the core, our DFT code's charge on the lanthanide was 0.03 to 0.08 e higher than VASP's, and no other element's differed by more."}, "notes": ["A Bader charge is not an oxidation state: in a salt it's usually smaller, and in an alloy it also counts how the atoms share the space.", "Our own script averages the atoms' charges, and gives any maximum of the density on a bond between two like atoms of a non-metal or metalloid to those atoms.", "The remaining notes are on the crystal's structure and ground state.", "Pr is calculated as trivalent, with its 4f electrons held in the core, so their moment and levels are left out. Its PAW file is pslibrary's, regenerated with an added f projector that was set by agreement with VASP.", "Pr's filled 4f level can really lie above the anions' bands, and narrow the gap greatly.", "The gap in r²SCAN is usually too narrow, unless a real 4f level lies inside it."], "values": {"mean_charges_e": {"Pr": 2.28, "Si": 3.3, "C": 1.74, "O": -1.59, "N": -1.63}, "mean_basin_volumes_Å3": {"Pr": 17.1, "Si": 2.8, "C": 6.3, "O": 15.0, "N": 16.5}}, "structure": {"cell": {"a": 6.485, "b": 6.746, "c": 6.784, "alpha": 86.23, "beta": 72.9, "gamma": 74.18}, "sites": [["Pr", "2i", 0.0455, 0.1786, 0.2149], ["Pr", "2i", 0.4362, 0.2637, 0.6696], ["Si", "2i", 0.457, 0.7988, 0.8126], ["C", "2i", 0.0637, 0.6786, 0.3052], ["O", "2i", 0.2252, 0.9836, 0.8852], ["O", "2i", 0.3632, 0.1111, 0.372], ["O", "2i", 0.3866, 0.6333, 0.697], ["O", "2i", 0.4116, 0.2728, 0.0182], ["N", "2i", 0.0217, 0.4334, 0.76], ["N", "2i", 0.1407, 0.7979, 0.3735]], "relaxed_in": "r²SCAN", "starting_structure": "a calculated one from the Materials Project"}, "ground_state": {"method": "r²SCAN", "program": "our DFT code", "energy_above_hull_meV_per_atom": 0, "magnetic_order_without_4f_moments": "none"}, "run_times": {"this_property": ["Our DFT code, r²SCAN single point with Bader charges (20 atoms, 150 k-points): 28 s on 16 vCPUs (AMD EPYC)."]}}